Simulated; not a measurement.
{"formula": "PtS", "space_group": "P4_2/m", "property": "point defect", "of": {"defect": "S vacancy"}, "method": {"name": "HSE06 supercell at one k-point, with the atoms held where r²SCAN left them after a search in PBEsol, and corrected for its size", "program": "VASP 6.6.1, with our DFT code for the band gap and the permittivities, and pydefect 0.10.1 for the correction", "known_error": "Seven anion vacancies' levels were 0.5 eV from measured ones on average."}, "notes": ["The remaining notes are on the crystal's structure and ground state.", "A real form can lie above another if it is made at high pressure or temperature. DFT can also misrank two forms, as r²SCAN puts rutile above anatase, and hcp Co above bcc."], "caution": "Some of these results are doubtful; see the notes after them.", "structure": {"cell": {"a": 6.45, "c": 6.616}, "sites": [["Pt", "2c", 0, 0.5, 0], ["Pt", "2e", 0, 0, 0.25], ["Pt", "4j", 0.4709, 0.2556, 0], ["S", "8k", 0.1937, 0.3072, 0.2269]], "relaxed_in": "r²SCAN", "starting_structure": "a calculated one from the Materials Project"}, "values": {"host_band_gap_eV": 1.25, "stable_charges": null, "transition_levels": [{"charges": "+2/+1", "above_valence_band_eV": null, "below_conduction_band_eV": null}, {"charges": "+1/0", "above_valence_band_eV": null, "below_conduction_band_eV": null}]}, "ground_state": {"method": "r²SCAN", "program": "our DFT code", "energy_above_hull_meV_per_atom": 36, "magnetic_order": "none"}, "notes_on_the_results": {"notes": ["Charges from +2 to 0 were calculated, in a supercell of 64 atoms whose images lie 11.3 Å apart. There, at one mean-value k-point, away from Γ, VASP relaxed six defect structures with PBEsol, and then, with r²SCAN, the best at each charge that the defect held. A relaxation stops, often at its first step in the second functional, once it is predicted to gain under 4 meV more in the first or 8 meV in the second, and that gain is counted. One that runs out of steps may have up to 50 meV left. The size correction (after Kumagai and Oba) uses a static permittivity of 15.3 to 15.9 by axis, from our DFT code's perturbation theory with r²SCAN. That functional gives this crystal a direct gap of only 0.54 eV, so the permittivity is a rough one, from a coarse k-mesh that avoids the points of high symmetry.", "VASP then ran HSE06 on three of the defect's structures and on the perfect cell, with the atoms held. Those are the states that were stable in r²SCAN or might become so, and the hybrid hasn't tested any other charge. The valence-band top is the perfect cell's highest level, moved by r²SCAN's step from its k-point to the true top, and the gap of 1.3 eV is HSE06's by our DFT code. These values leave out spin–orbit coupling, which narrows the ground state's gap by 0.07 eV.", "A carrier is widely spread in the hybrid. In so small a cell its exchange with itself and the size correction then make its level too deep, so that isn't settled.", "As the Fermi level rises through the gap, the defect's charge seems to go from +2 to +1, then 0. (+2/+1) isn't settled, and came out 0.00 eV above the valence-band top and 1.25 eV below the conduction-band bottom. (+1/0) isn't settled, and came out 0.32 eV above the valence-band top and 0.93 eV below the conduction-band bottom. No negative state was found to be stable in the gap.", "Counting from the valence-band top, the study from r²SCAN's energies, in the same gap, has no level in the gap.", "At a charge of +2, its 4 nearest Pt (at first 2.32 to 2.36 Å away) move about 0.05 Å inwards. At a charge of +1, with one unpaired electron, its 4 nearest Pt (at first 2.32 to 2.36 Å away) move about 0.05 Å inwards. At a charge of 0, its 4 nearest Pt (at first 2.32 to 2.36 Å away) move about 0.05 Å inwards.", "At a charge of +2 and +1 a carrier has a wide orbital, which in so small a cell gains up to 0.12 eV too much by exchange with itself, so it may be bound that much less.", "No run was made at a negative charge, since the search stops where PBEsol shows no level of the defect's own for more electrons, so such a state isn't ruled out. That near the valence-band top, and at so high a charge, (+2/+1) may not lie in the gap at all, given the error of the correction for the cell's size.", "The remaining notes are on the crystal's structure and ground state.", "The crystal lies 36 meV per atom above another structure of this formula, a measured one (COD 1011334) in space group P4_2/mmc.", "In r²SCAN, a gap as narrow as this crystal's is often half the real one, or less."]}, "run_times": {"this_property": ["Our DFT code, r²SCAN single point (16 atoms, 36 k-points): 6 s on 4 vCPUs (AMD EPYC).", "Our DFT code, HSE06 single point with band energies (16 atoms, 54 k-points, bands at 5 k-points): 1.7 min on 16 vCPUs (AMD EPYC).", "Our DFT code, r²SCAN single point with band energies (16 atoms, 5×5×5 k-mesh, bands at 4 k-points): 14 s on 4 vCPUs (AMD EPYC).", "Our DFT code, r²SCAN DFPT permittivity and Born charges with their ground state (16 atoms, 32 k-points): 2.5 min on 16 vCPUs (AMD EPYC).", "Our DFT code, r²SCAN DFPT Γ-point phonons with their ground state (16 atoms, 32 k-points): 10 min on 16 vCPUs (AMD EPYC).", "pydefect, finite-size charge corrections, 7 runs: 1 to 3 s each on 4 vCPUs (AMD EPYC), summing to 14 s.", "Its runs, timed or not, include those on the perfect crystal, and the semilocal search for the defect's structures."]}}